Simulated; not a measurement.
{"material": "Ru2NbAl", "structure_type": "Heusler", "space_group": "Fm-3m (225)", "method": "Plane-wave PAW DFT, on a perfect, fully ordered crystal. r²SCAN, PBEsol and RPBE each relaxed it at 0 K within its space group, and searched its primitive cell for a lower electronic or magnetic state. Each keeps its own lattice. The main method is r²SCAN, whose lattice and moments any further method takes, with no such search. Spin–orbit coupling is left out unless it's named. Each film or square line is a flawless single crystal at 295 K, with the bulk's bands, and with walls that are assumed to scatter every electron diffusely. Grain boundaries, liners, surface states and confinement are left out, so the narrowest widths only show that model's limit. It's solved in the relaxation-time approximation, in which each state takes the transport time of the nearest patch of the Fermi surface in the bulk's full Boltzmann solution for scattering by phonons. A mean is over 192 evenly spread orientations, as for long grains in series.", "lab_check": "This model passed its lab check on elemental metals' films. With diffuse faces the main method differed from 16 measured rises in resistivity of thin single-crystal films, of 6 elemental metals and nearly all from one laboratory, by 39% on average (12 too low), where our limit for passing is 50%, and gave about half of the one magnet's. It differed from 12 less certain values by a factor of 1.5 on average. An earlier study of this model missed a stricter limit on more films. Lines are unchecked. No compound has a firm check.", "conventional_cell_by_method": {"r²SCAN": {"a_A": 6.1545}, "PBEsol": {"a_A": 6.1248}, "RPBE": {"a_A": 6.2164}}, "primitive_cell_in_r²SCAN": {"vectors_A": [[0.0, 3.0773, 3.0773], [3.0773, 0.0, 3.0773], [3.0773, 3.0773, 0.0]], "fractional_sites": [["Al", 0.0, 0.0, 0.0], ["Nb", 0.5, 0.5, 0.5], ["Ru", 0.25, 0.25, 0.25], ["Ru", 0.75, 0.75, 0.75]]}, "doubts": ["Some of these results are doubtful; see the notes after them."], "largest_difference_from_a_fuller_solution_on_the_Cartesian_axes_at_5_to_20_nm_percent": {"r²SCAN": 0.4, "PBEsol": 0.1, "RPBE": 0.2, "r²SCAN with spin–orbit coupling": 0.5}, "widths_nm": [2, 3, 4, 5, 7, 10, 15, 20, 30, 50], "mean_resistivity_uohm_cm": {"r²SCAN": {"bulk": 48.8, "film": [454.0, 338.0, 276.0, 237.0, 190.0, 153.0, 121.0, 105.0, 86.7, 71.5], "line": [1140.0, 784.0, 604.0, 495.0, 370.0, 275.0, 201.0, 163.0, 125.0, 93.5]}, "PBEsol": {"bulk": 27.3, "film": [186.0, 141.0, 116.0, 101.0, 82.4, 67.6, 55.1, 48.5, 41.5, 35.6], "line": [446.0, 309.0, 240.0, 198.0, 150.0, 114.0, 85.0, 70.4, 55.7, 43.9]}, "RPBE": {"bulk": 37.0, "film": [259.0, 195.0, 161.0, 140.0, 114.0, 93.2, 75.8, 66.6, 56.8, 48.7], "line": [623.0, 431.0, 335.0, 276.0, 209.0, 158.0, 118.0, 97.4, 76.8, 60.2]}, "r²SCAN with spin–orbit coupling": {"bulk": 49.3, "film": [457.0, 341.0, 278.0, 239.0, 192.0, 154.0, 122.0, 105.0, 87.5, 72.2], "line": [1150.0, 788.0, 607.0, 498.0, 372.0, 277.0, 202.0, 164.0, 126.0, 94.3]}}, "least_and_most_of_the_orientations_tried_in_r²SCAN_uohm_cm": {"film": {"5 nm": [154.0, 283.0], "10 nm": [109.0, 180.0], "20 nm": [81.9, 120.0]}, "line": {"5 nm": [293.0, 536.0], "10 nm": [177.0, 297.0], "20 nm": [116.0, 175.0]}}, "by_top_face_in_r²SCAN_uohm_cm": {"(001), with the current along [110]": {"film": {"5 nm": 154.0, "10 nm": 109.0, "20 nm": 81.9}, "line": {"5 nm": 525.0, "10 nm": 290.0, "20 nm": 170.0}}, "(001), with the current at right angles to [110]": {"film": {"5 nm": 154.0, "10 nm": 109.0, "20 nm": 81.9}, "line": {"5 nm": 524.0, "10 nm": 289.0, "20 nm": 170.0}}, "(110), with the current along [1-10]": {"film": {"5 nm": 283.0, "10 nm": 180.0, "20 nm": 120.0}, "line": {"5 nm": 524.0, "10 nm": 289.0, "20 nm": 170.0}}, "(110), with the current at right angles to [1-10]": {"film": {"5 nm": 165.0, "10 nm": 113.0, "20 nm": 83.7}, "line": {"5 nm": 293.0, "10 nm": 177.0, "20 nm": 116.0}}, "(111), with the current along [10-1]": {"film": {"5 nm": 279.0, "10 nm": 175.0, "20 nm": 117.0}, "line": {"5 nm": 529.0, "10 nm": 292.0, "20 nm": 171.0}}, "(111), with the current at right angles to [10-1]": {"film": {"5 nm": 279.0, "10 nm": 175.0, "20 nm": 117.0}, "line": {"5 nm": 509.0, "10 nm": 283.0, "20 nm": 167.0}}}, "mean_resistivity_of_a_10_nm_line": {"range_across_methods_as_percent_of_their_mean": 79.0, "over_copper's_in_the_same_functional": {"r²SCAN": 33.9, "PBEsol": 14.2, "RPBE": 18.2, "r²SCAN with spin–orbit coupling": 34.1}}, "mean_resistivity_of_a_5_nm_line": {"range_across_methods_as_percent_of_their_mean": 82.0, "over_copper's_in_the_same_functional": {"r²SCAN": 34.1, "PBEsol": 13.8, "RPBE": 17.9, "r²SCAN with spin–orbit coupling": 34.3}}, "notes_on_the_results": {"doubts": ["It has a gap in HSE06, so it may be no metal. A hybrid's coarse mesh can open a false gap."]}, "run_times": ["r²SCAN relaxation of the crystal, with a search for lower electronic states, in the DFT code (4 atoms): 24 s on 32 vCPUs (AMD EPYC).", "PBEsol relaxation of the crystal, with a search for lower electronic states, in the DFT code (4 atoms): 24 s on 32 vCPUs (AMD EPYC).", "RPBE relaxation of the crystal, with a search for lower electronic states, in the DFT code (4 atoms): 32 s on 32 vCPUs (AMD EPYC).", "r²SCAN phonons and phonon-limited resistivity, in the DFT code (4 atoms): 1,131 s on 32 vCPUs (Intel Xeon).", "PBEsol phonons and phonon-limited resistivity, in the DFT code (4 atoms): 494 s on 32 vCPUs (AMD EPYC).", "RPBE phonons and phonon-limited resistivity, in the DFT code (4 atoms): 519 s on 32 vCPUs (AMD EPYC).", "r²SCAN with spin–orbit coupling phonons and phonon-limited resistivity, in the DFT code, in which at least one calculation stopped for want of memory: 3,922 s on 32 vCPUs (AMD EPYC).", "r²SCAN with spin–orbit coupling phonons and phonon-limited resistivity, in the DFT code (4 atoms): 241 s on one H200."]}